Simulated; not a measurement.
{"formula": "Nb5Mo4Rh", "space_group": "P4/mmm", "property": "relaxed structure and formation energy", "method": {"name": "r²SCAN", "program": "dft", "known_error": "On alloys and other crystals with few anions or none in our tests, it missed measured formation enthalpies by 0.05 eV per atom and volumes by 1.5% on average. Its competing phases and elements may have used any of our builds. Put on one zero, their energies agreed within 0.13 meV per atom in nine of ten, but about one magnetic run in fifty ended in another state."}, "notes": ["A learned potential took the relaxation's first steps, and DFT finished it. No distortion of lower symmetry was looked for, except any that an order of spins or orbitals brings, so the crystal may be unstable against one.", "The hull is built from a list of measured and predicted phases of these elements, in the same method. Most of those were relaxed by a learned potential and then loosely by DFT, which in a few left the potential's cell as it was.", "In our tests the cohesive energies of 22 transition metals missed by 0.4 eV per atom on average, and a compound carries its elements' errors in proportion.", "The states at the Fermi level are averaged over about 0.1 eV.", "A label such as Nb1 counts that element's sites, in the structure's order.", "The formation energy is relative to bcc Nb, bcc Mo and fcc Rh.", "Our list of phases has no other structure of this formula, so none was compared."], "structure": {"cell": {"a": 3.219, "c": 15.997}, "sites": [["Nb", "1a", 0, 0, 0], ["Nb", "2g", 0, 0, 0.2017], ["Nb", "2g", 0, 0, 0.399], ["Mo", "2h", 0.5, 0.5, 0.1003], ["Mo", "2h", 0.5, 0.5, 0.3033], ["Rh", "1d", 0.5, 0.5, 0.5]], "relaxed_in": "r²SCAN", "before_relaxation": {"source": "a calculated one from the Alexandria database", "space_group": "P4/mmm", "cell": {"a": 3.24, "c": 16.075}, "sites": [["Nb", "1a", 0, 0, 0], ["Nb", "2g", 0, 0, 0.2016], ["Nb", "2g", 0, 0, 0.3989], ["Mo", "2h", 0.5, 0.5, 0.1002], ["Mo", "2h", 0.5, 0.5, 0.303], ["Rh", "1d", 0.5, 0.5, 0.5]]}}, "values": {"formation_energy_eV_per_atom": -0.184, "energy_above_hull_meV_per_atom": 28, "cohesive_energy_eV_per_atom": 6.2, "band_gap_eV": 0.0, "states_at_fermi_level_per_eV_per_atom": 0.58, "unenhanced_sommerfeld_coefficient_mJ_per_K2_per_mol_of_atoms": 1.36, "density_g_per_cm3": 9.53, "volume_Å3_per_atom": 16.58, "magnetic_order": "none", "dimensions_of_bonding": 3, "is_polar": false, "nearest_neighbours_Å": {"Nb–Mo": 2.74, "Nb–Rh": 2.79}, "neighbours": {"Nb1": "8 Mo at 2.79 Å and 6 Nb (4 at 3.22 and 2 at 3.23 Å)", "Nb2": "8 Mo (4 at 2.79 and 4 at 2.80 Å) and 6 Nb (1 at 3.16, 4 at 3.22 and 1 at 3.23 Å)", "Nb3": "4 Mo at 2.74 Å, 4 Rh at 2.79 Å and 6 Nb (1 at 3.16, 4 at 3.22 and 1 at 3.23 Å)", "Mo1": "8 Nb at 2.79 Å and 6 Mo (1 at 3.21, 4 at 3.22 and 1 at 3.25 Å)", "Mo2": "8 Nb (4 at 2.74 and 4 at 2.80 Å), 1 Rh at 3.15 Å and 5 Mo (4 at 3.22 and 1 at 3.25 Å)", "Rh": "8 Nb at 2.79 Å, 2 Mo at 3.15 Å and 4 Rh at 3.22 Å"}, "lowest_mixture_of_other_formulas": [{"formula": "Nb6Mo5Rh", "space_group": "Immm", "share_of_atoms": 0.96, "formation_energy_eV_per_atom": -0.202, "structure_is_from": "Alexandria"}, {"formula": "Nb2Rh", "space_group": "P4_2/mnm", "share_of_atoms": 0.024, "formation_energy_eV_per_atom": -0.365, "structure_is_from": "Alexandria"}, {"formula": "NbRh3", "space_group": "P6_3/mmc", "share_of_atoms": 0.016, "formation_energy_eV_per_atom": -0.582, "structure_is_from": "the Materials Project"}], "energy_above_that_mixture_meV_per_atom": 28}, "notes_on_the_results": {"notes": ["No lower state came from starting with parallel or opposed spins."]}, "run_times": {"relaxation_and_ground_state": ["The learned potential PET-MAD, first guess at the structure, which DFT may not use (10 atoms): 11 s on 4 vCPUs (AMD EPYC).", "r²SCAN single point, 6 runs (10 atoms): from 6 s (256 k-points, light settings) to 16 s (256 k-points, spin-polarised, light settings) on 4 vCPUs (AMD EPYC), summing to 69 s.", "r²SCAN single point, 4 runs (20 atoms, 128 k-points, spin-polarised, light settings): 11 to 14 s each on 16 vCPUs, summing to 47 s.", "r²SCAN relaxation, 2 runs (10 atoms): 9 s (256 k-points, 6 steps) and 9 s (512 k-points, 4 steps) on 16 vCPUs (AMD EPYC).", "r²SCAN single point with band energies (10 atoms, 288 k-points, bands at 145 k-points): 20 s on 16 vCPUs (Intel Xeon).", "Together these used 28 vCPU-minutes."]}}